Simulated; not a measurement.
{"formula": "VAlB4", "space_group": "P6/mmm", "property": "magnetocrystalline anisotropy and orbital moments", "method": {"name": "r²SCAN with spin–orbit coupling, in the projected form, by second variation, summed by tetrahedra", "program": "dft", "known_error": "On 20 ferromagnetic metals in our tests, given their measured structures and orders, it had the measured easy direction for 16 and the anisotropy constant within a factor of two for 10, but another order can reverse its sign. r²SCAN has no unique form for spins that can tilt. On 60 random magnets with small cells, in the DFT code but with smearing, older PAW data and coarser k-meshes, the spin–orbit part in its multicollinear form, which we trust less, differed from the projected form's by a median of 21%, and had the other sign for 6. In the projected form, second variation came within 10% of self-consistent runs for 56 of the 58 of those that had both."}, "notes": ["The anisotropy is for 0 K, and includes the dipolar energy. We haven't tested the orbital moments against measurements."], "caution": "The crystal's structure or ground state is in some doubt; see the notes after the results.", "structure": {"cell": {"a": 2.951, "c": 6.489}, "sites": [["V", "1a", 0, 0, 0], ["Al", "1b", 0, 0, 0.5], ["B", "4h", "1/3", "2/3", 0.2484]], "relaxed_in": "r²SCAN", "starting_structure": "a calculated one from the Open Quantum Materials Database"}, "values": {"anisotropy_constant_MJ_per_m3": 0.0037, "anisotropy_energy_meV_per_magnetic_atom": 0.0011, "easy_axis": "a", "hard_axis": "[120]", "direction_is_clear_of_the_k_point_error": false, "orbital_moments_μB": {"spins along a": {"V": -0.009}, "spins along c": {"V": -0.007}}}, "ground_state": {"method": "r²SCAN", "program": "dft", "energy_above_hull_meV_per_atom": 39, "magnetic_order": "antiferromagnetic"}, "notes_on_the_results": {"notes": ["In the calculated order, spins are opposed in 2/3 of the V–V pairs at 2.95 Å. The real crystal's pattern can be another.", "Spin–orbit coupling is added to the collinear state by second variation. In r²SCAN the spin moments within atomic spheres are V ±0.68 μB.", "The easiest direction comes out as a. Spins along c cost 0.0011 meV per magnetic atom more, and along [120], the hardest, 0.0264. The barrier between the first two is K = 0.0037 MJ/m³, to within about 0.0028 from the k-points and how they are summed. K is too near its error, so which direction is easier isn't settled. The order has less symmetry than the crystal, and this is for the domain whose spins are reversed by the shortest step along [110] and kept by that along a.", "In meV per magnetic atom, the energy along c less that along a is made of +0.0008 from spin–orbit coupling in second variation with smearing, −0.0001 from removing the smearing and +0.0004 from the dipolar fields between the atoms (without a sample's shape). Half the change in each element's spin–orbit energy is V +0.0007, Al +0.0002, B −0.0001. That splits what two elements cause together equally between them, and would add up to the first part if second order were exact.", "Orbital moments are means over a site's atoms, projected on orthogonalised (Löwdin) atomic orbitals, in second variation, and positive where parallel to the atom's spin.", "The dipolar part is summed over the spin density of the run without spin–orbit coupling. It leaves out each atom's field on itself, taking an atom to be all the points that lie nearest to it. With touching spheres as the atoms, it would be +0.0005 meV per magnetic atom, in place of +0.0004.", "In its projected form, r²SCAN sees the spin density only along the direction that is being tested, so a tilt of the spins away from that direction has no exchange field.", "The finest k-mesh has 3,200 points. The directions' energies are summed on it by tetrahedra, which have no smearing but converge more slowly with the k-mesh. The density, the spin and orbital moments and the elements' shares have a Gaussian smearing of 0.1 eV. The PAW data and the cutoff, of 429 eV, are the defaults of the DFT code.", "The remaining notes are on the crystal's structure and ground state.", "Another structure of this formula, one from Alexandria in space group Immm, lies 17 meV per atom below the crystal.", "Only some starts reach its moments, and DFT often gives such a metal moments that the real one lacks, so this one's may not be real."]}, "run_times": {"this_property": ["r²SCAN single point (12 atoms, 400 k-points, spin-polarised): 9 s on 4 vCPUs (Intel Xeon).", "NumPy and SciPy, dipolar sum over the spin density: 4 s on 4 vCPUs (Intel Xeon).", "r²SCAN single point with force-theorem magnetic anisotropy, continued from the converged state (12 atoms, 400 k-points, 3,200-point k-mesh for the non-self-consistent bands, spin-polarised): 2.5 min on 4 vCPUs (Intel Xeon).", "Together these used 11 vCPU-minutes."]}}